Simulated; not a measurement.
{"formula": "WPdAu", "space_group": "P4/nmm", "property": "Bader charges", "method": {"name": "r²SCAN, with Bader's analysis of the density", "program": "our DFT code", "known_error": "In our tests on over 100 crystals, our DFT code's and VASP's mean charges of an element differed by 0.01 e in the median, and by about 0.3 e at most, in perchlorates, where our DFT code's match a calculation with all the electrons."}, "notes": ["A Bader charge is not an oxidation state: in a salt it's usually smaller, and in an alloy it also counts how the atoms share the space.", "Our own script averages the atoms' charges, and gives any maximum of the density on a bond between two like atoms of a non-metal or metalloid to those atoms.", "Electrons between the atoms, as in an electride, count as an atom's unless the density has a maximum there.", "The values leave out spin–orbit coupling."], "values": {"mean_charges_e": {"W": 0.43, "Pd": -0.33, "Au": -0.1}, "mean_basin_volumes_Å3": {"W": 15.2, "Pd": 15.3, "Au": 17.6}}, "structure": {"origin_choice": 2, "cell": {"a": 2.763, "c": 12.585}, "sites": [["W", "2c", 0.25, 0.25, 0.0863], ["Pd", "2c", 0.25, 0.25, 0.763], ["Au", "2c", 0.25, 0.25, 0.4089]], "relaxed_in": "r²SCAN", "starting_structure": "a calculated one from the Alexandria database"}, "ground_state": {"method": "r²SCAN", "program": "our DFT code", "energy_above_hull_meV_per_atom": 60, "magnetic_order": "none"}, "run_times": {"this_property": ["Our DFT code, r²SCAN single point with Bader charges (6 atoms, 900 k-points): 17 s on 4 vCPUs (AMD EPYC)."]}}